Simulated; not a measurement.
{"formula": "Ba3B6O11F2", "space_group": "P2_1", "property": "relaxed structure and formation energy", "method": {"name": "r²SCAN", "program": "dft", "known_error": "On oxides and halides in our tests, it missed measured formation enthalpies by 0.07 eV per atom and volumes by 1% on average. Its competing phases and elements may have used any of our builds. Put on one zero, their energies agreed within 0.13 meV per atom in nine of ten, but about one magnetic run in fifty ended in another state."}, "notes": ["A learned potential took the relaxation's first steps, and DFT finished it. No distortion of lower symmetry was looked for, except any that an order of spins or orbitals brings, so the crystal may be unstable against one.", "The hull is built from a list of measured and predicted phases of these elements, in the same method. Most of those were relaxed by a learned potential and then loosely by DFT, which in a few left the potential's cell as it was.", "A label such as Ba1 counts that element's sites, in the structure's order.", "The formation energy is relative to bcc Ba, α-rhombohedral B, O₂ molecules and F₂ molecules.", "Our list of phases has no other structure of this formula, so none was compared.", "The gap in r²SCAN is typically 20 to 30% too narrow, by our tests."], "structure": {"cell": {"a": 6.571, "b": 8.521, "c": 9.696, "beta": 101.27}, "sites": [["Ba", "2a", 0.0054, 0, 0.2398], ["Ba", "2a", 0.4363, 0.1537, 0.9649], ["Ba", "2a", 0.4383, 0.6465, 0.4578], ["B", "2a", 0.0052, 0.3202, 0.4524], ["B", "2a", 0.0791, 0.6274, 0.1358], ["B", "2a", 0.0821, 0.8528, 0.9338], ["B", "2a", 0.0916, 0.0959, 0.6349], ["B", "2a", 0.289, 0.3818, 0.2026], ["B", "2a", 0.3091, 0.8596, 0.7335], ["O", "2a", 0.0067, 0.6761, 0.2648], ["O", "2a", 0.0538, 0.4765, 0.4483], ["O", "2a", 0.0578, 0.022, 0.9584], ["O", "2a", 0.1164, 0.2917, 0.1582], ["O", "2a", 0.1214, 0.773, 0.0692], ["O", "2a", 0.1415, 0.2207, 0.535], ["O", "2a", 0.1765, 0.7612, 0.6237], ["O", "2a", 0.2618, 0.8214, 0.8687], ["O", "2a", 0.2841, 0.5414, 0.1864], ["O", "2a", 0.2876, 0.0241, 0.6958], ["O", "2a", 0.4704, 0.307, 0.2637], ["F", "2a", 0.3583, 0.4359, 0.8874], ["F", "2a", 0.3675, 0.933, 0.3863]], "relaxed_in": "r²SCAN", "before_relaxation": {"source": "a measured one from the Crystallography Open Database", "space_group": "P2_1", "cell": {"a": 6.567, "b": 8.504, "c": 9.664, "beta": 101.35}, "sites": [["Ba", "2a", 0.0056, 0, 0.2392], ["Ba", "2a", 0.4379, 0.1543, 0.964], ["Ba", "2a", 0.439, 0.6466, 0.4594], ["B", "2a", 0.0068, 0.3209, 0.4526], ["B", "2a", 0.0791, 0.6276, 0.1358], ["B", "2a", 0.0838, 0.855, 0.9346], ["B", "2a", 0.092, 0.0964, 0.6355], ["B", "2a", 0.2884, 0.3835, 0.2021], ["B", "2a", 0.3106, 0.8611, 0.7333], ["O", "2a", 0.0051, 0.6782, 0.265], ["O", "2a", 0.0536, 0.4766, 0.4485], ["O", "2a", 0.0583, 0.0245, 0.9588], ["O", "2a", 0.1143, 0.2936, 0.1591], ["O", "2a", 0.1234, 0.7755, 0.0705], ["O", "2a", 0.1425, 0.2206, 0.533], ["O", "2a", 0.1763, 0.7614, 0.6225], ["O", "2a", 0.2645, 0.8217, 0.8692], ["O", "2a", 0.2843, 0.5422, 0.1879], ["O", "2a", 0.289, 0.0252, 0.6959], ["O", "2a", 0.469, 0.3072, 0.2638], ["F", "2a", 0.3577, 0.4374, 0.8887], ["F", "2a", 0.3682, 0.9335, 0.385]]}}, "values": {"formation_energy_eV_per_atom": -3.041, "energy_above_hull_meV_per_atom": 0, "cohesive_energy_eV_per_atom": 6.51, "band_gap_eV": 5.94, "gap_is_direct": true, "least_direct_gap_eV": 5.94, "density_g_per_cm3": 4.31, "volume_Å3_per_atom": 12.1, "magnetic_order": "none", "dimensions_of_bonding": 3, "is_polar": true, "nearest_neighbours_Å": {"B–O": 1.37, "Ba–F": 2.53}, "neighbours": {"Ba1": "2 F at 2.53 and 2.59 Å and 6 O at 2.75 to 3.13 Å [2 more O at 3.31 to 3.40 Å]", "Ba2 and Ba3": "2 F at 2.54 to 2.56 Å and 7 O at 2.71 to 3.16 Å [more O from 3.29 Å]", "B1 and B5": "3 O at 1.37 to 1.38 Å", "B2, B3, B4 and B6": "4 O at 1.44 to 1.53 Å", "O1, O2, O3, O7, O10 and O11": "2 B at 1.37 to 1.52 Å (120 to 134° apart) and 2 Ba at 2.72 to 3.15 Å", "O4, O5, O6 and O8": "2 B at 1.37 to 1.52 Å (124 to 142° apart) and 1 Ba at 2.71 to 2.82 Å", "O9": "2 B at 1.37 and 1.53 Å (121° apart) and 2 Ba at 2.74 and 2.78 Å", "F1 and F2": "3 Ba at 2.53 to 2.59 Å"}, "shortest_distances_of_other_pairs_Å": {"Ba–B": 3.3}, "lowest_mixture_of_other_formulas": [{"formula": "Ba4B11O20F", "space_group": "Cmc2_1", "share_of_atoms": 0.818, "formation_energy_eV_per_atom": -2.901}, {"formula": "BaF2", "space_group": "Fm-3m", "share_of_atoms": 0.102, "formation_energy_eV_per_atom": -4.183, "structure_is_from": "the Materials Project"}, {"formula": "BaB2O4", "space_group": "P2_1/c", "share_of_atoms": 0.08, "formation_energy_eV_per_atom": -2.903, "structure_is_from": "our own calculations"}], "energy_above_that_mixture_meV_per_atom": -9}, "measured": ["Measured at an unlisted temperature: a = 6.567 Å, b = 8.504 Å, c = 9.664 Å and β = 101.35° (Yu et al., Journal of Materials Chemistry, 2012; COD 7207921). The relaxed volume is 0.6% larger. In the measured cell, the relaxed fractional coordinates put every atom within 0.03 Å of its measured place.", "Measured: volume 12.03 Å³/atom (296 K, diffraction).", "Measured: volume 12.03 Å³/atom (293 K, diffraction)."], "notes_on_the_results": {"notes": ["Through its 6 O and 2 F, Ba1 shares edges with 2 Ba and 2 B, and corners with 5 Ba and 8 B. Through its 7 O and 2 F, Ba2 shares edges with 3 Ba and 5 B, and corners with 5 Ba and 4 B. Through its 7 O and 2 F, Ba3 shares edges with 3 Ba and 4 B, and corners with 4 Ba and 6 B. Through its 3 to 4 O, each B shares edges with 0 to 3 Ba, and corners with 1 to 5 Ba and 3 to 4 B (B–O–B 120 to 142°).", "The relaxed crystal is itself among the listed phases, one from the Materials Project, and the Materials Project or the COD lists a sample in its space group.", "No moments survive from a start with parallel spins.", "The band gap is direct, at Γ."]}, "run_times": {"relaxation_and_ground_state": ["The learned potential PET-MAD, first guess at the structure, which DFT may not use (44 atoms): 24 s on 4 vCPUs (Intel Xeon).", "r²SCAN single point, 2 runs (44 atoms): 28 s (72 k-points) and 29 s (24 k-points, spin-polarised) on 16 vCPUs (AMD EPYC).", "r²SCAN relaxation (44 atoms, 24 k-points, 6 steps): 23 s on 16 vCPUs (AMD EPYC).", "r²SCAN single point with band energies, 2 runs (44 atoms, 24 k-points): 20 s (bands at 5 k-points) and 43 s (bands at 56 k-points) on 16 vCPUs (AMD EPYC).", "Together these used 40 vCPU-minutes."]}}